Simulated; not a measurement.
{"formula": "C16H11N4O3Re", "space_group": "P-1", "property": "refractive index and optical absorption", "method": {"name": "r²SCAN+rVV10 by independent particles, moved to HSE06's gap, without excitons, local fields, phonons or spin–orbit coupling", "program": "dft", "known_error": "In our tests on three crystals of molecules or rare-gas atoms the refractive index was 6 to 9% too high, partly because their relaxed cells are denser than the measured ones."}, "notes": ["If p, d or f levels of Re form a band edge, spin–orbit coupling mixes them, which can brighten a weak or forbidden transition, though not one that parity forbids, and can shrink the spread between polarisations.", "The onsets rest on HSE06's gap, which is too narrow in such crystals, and leave out excitons, which lower a real edge and so take back much of that error, or reverse it. In our two tests, that gap lay 0.3 and 0.4 eV above the measured edge of absorption.", "Coordinates of k are in the reciprocal axes of the conventional cell."], "caution": "The crystal's structure or ground state is in some doubt; see the notes after the results.", "values": {"refractive_index_at_long_wavelengths": 1.95, "electronic_permittivity": 3.82, "refractive_index_at_589_nm": 2.06, "refractive_index_at_589_nm_by_polarisation": {"at 43° from c": 1.85, "at 33° from b": 2.07, "at 36° from a": 2.23}, "birefringence_at_long_wavelengths": 0.311, "birefringence_at_589_nm": 0.38, "abbe_number": null, "onset_of_direct_absorption_at_1_per_μm_eV": 2.7, "onset_above_band_gap_eV": 0.04, "onset_of_direct_absorption_at_10_per_μm_eV": 3.08, "direct_absorption_at_589_nm_per_μm": 0, "efficiency_of_an_ideal_solar_cell_0.5_μm_thick_by_direct_absorption_percent": 7.4}, "structure": {"cell": {"a": 7.726, "b": 7.76, "c": 12.419, "alpha": 90.67, "beta": 100.36, "gamma": 92.07}, "sites": [["Re", "2i", 0.0945, 0.3161, 0.3423], ["C", "2i", 0.02, 0.779, 0.5454], ["C", "2i", 0.0266, 1, 0.1915], ["C", "2i", 0.0579, 0.117, 0.8884], ["C", "2i", 0.0632, 0.4989, 0.6804], ["C", "2i", 0.1477, 0.4485, 0.1094], ["C", "2i", 0.2068, 0.8163, 0.8458], ["C", "2i", 0.2055, 0.9802, 0.2522], ["C", "2i", 0.2193, 0.0782, 0.9502], ["C", "2i", 0.2437, 0.455, 0.4519], ["C", "2i", 0.2929, 0.9232, 0.9298], ["C", "2i", 0.3135, 0.8515, 0.2274], ["C", "2i", 0.4013, 0.43, 0.2147], ["C", "2i", 0.4244, 0.4861, 0.1134], ["C", "2i", 0.4325, 0.1, 0.3826], ["C", "2i", 0.4527, 0.023, 0.6395], ["C", "2i", 0.4867, 0.8503, 0.2818], ["O", "2i", 0.0886, 0.8343, 0.4769], ["O", "2i", 0.1584, 0.3872, 0.7012], ["O", "2i", 0.3312, 0.5395, 0.5194], ["N", "2i", 0.051, 0.8532, 0.7857], ["N", "2i", 0.2239, 0.406, 0.2119], ["N", "2i", 0.2629, 0.4979, 0.0465], ["N", "2i", 0.2652, 0.1028, 0.3301], ["H", "2i", 0.0026, 0.7636, 0.0964], ["H", "2i", 0.0062, 0.4423, 0.0824], ["H", "2i", 0.2624, 0.6963, 0.8268], ["H", "2i", 0.2835, 0.1686, 1.0135], ["H", "2i", 0.2649, 0.755, 0.1646], ["H", "2i", 0.3184, 0.0183, 0.5951], ["H", "2i", 0.4146, 0.8815, 0.9779], ["H", "2i", 0.4276, 0.2478, 0.7378], ["H", "2i", 0.4537, 0.4804, 0.914], ["H", "2i", 0.475, 0.2014, 0.4432], ["H", "2i", 0.4965, 0.4109, 0.2882]], "relaxed_in": "r²SCAN+rVV10", "starting_structure": "a measured one from the Crystallography Open Database"}, "ground_state": {"method": "r²SCAN+rVV10", "program": "dft", "energy_above_hull_meV_per_atom": 215, "magnetic_order": "none"}, "notes_on_the_results": {"notes": ["Every transition is moved up by 0.72 eV, which makes the least direct gap 2.67 eV, as in HSE06. That is also its band gap.", "The transition across r²SCAN+rVV10's least direct gap, at the zone-boundary point k = (0, 0.5, −0.5), is forbidden or nearly so: its Kane energy 2|p|²/m is under 0.01 eV. The first transition at that point whose mean Kane energy is 1 eV or more lies 1.37 eV higher.", "Some polarisation reaches 1 per μm at 2.68 eV, and at 3.20 eV all of them do, a spread of 0.52 eV. The first polarisation lies at 35° from b and the last at 42° from a, 86° apart. In between, the strongest absorption falls back to 0.68 per μm, at 3.02 eV.", "Up to 10 eV, the mean ε₂, smoothed by 0.1 eV, has 5 peaks, of which the lowest in energy and the most prominent are 1.1 at 3.2 eV, 4.5 at 4.4 eV, 5.4 at 5.3 eV and 5.1 at 6.6 eV.", "The mean index rises by 0.1132 from 656 to 486 nm, for an Abbe number of 9.3, which doesn't count, since the crystal absorbs at or near those wavelengths.", "Sunlight (AM1.5G) offers 4.3 mA/cm² above the band gap of 2.67 eV, of which a film 500 nm thick on a mirror, with no reflection at its front, absorbs 3.4. With only the radiative loss of a perfect absorber with that gap, a film's efficiency would be 7.4%.", "The remaining notes are on the crystal's structure and ground state.", "In our tests on crystals of molecules, so narrow a gap in r²SCAN+rVV10 was typically 25 to 40% narrower than HSE06's."]}, "run_times": {"this_property": ["HSE06 single point with band energies (70 atoms, 12 k-points, bands at 6 k-points): 61 s on 32 vCPUs (Intel Xeon).", "r²SCAN+rVV10 single point with independent-particle optics (70 atoms, 24 k-points, 12-point k-mesh for the optics, 312 bands, k·p interpolation between the k-points): 34 s on 16 vCPUs (AMD EPYC).", "r²SCAN+rVV10 single point with independent-particle optics (70 atoms, 24 k-points, 1 k-point for the optics, 102 empty bands): 28 s on 16 vCPUs (AMD EPYC).", "Together these used 49 vCPU-minutes."]}}